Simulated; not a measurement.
{"formula": "Ca3Ag4Bi4", "space_group": "Immm", "property": "plasma frequency and Fermi velocity", "method": {"name": "r²SCAN+rVV10", "program": "The DFT code and BoltzTraP2 26.3.1", "known_error": "In our tests on 28 metals, its plasma frequencies missed the measured ones by 13% in the median and were mostly too high, most of all in the magnets Fe and FeSn, at 1.7 and 2.6 times the measured."}, "notes": ["BoltzTraP2 interpolated the bands from 313 irreducible k-points. The sums over the Fermi surface are at 300 K, without spin–orbit coupling. The plasma frequency is Drude's, unscreened. All electrons are taken to have one mean free path λ, which isn't calculated. Correlations that make electrons heavier are left out."], "values": {"plasma_frequency_eV": 2.83, "rms_fermi_velocity_1e5_m_per_s": 6.09, "resistivity_times_mean_free_path_1e-16_ohm_m2": 39.2, "lowest_plasma_frequency_eV": 1.76, "highest_plasma_frequency_eV": 3.52, "resistivity_times_mean_free_path_along_best_axis_1e-16_ohm_m2": 27.1, "resistivity_times_mean_free_path_along_worst_axis_1e-16_ohm_m2": 86.2}, "structure": {"cell": {"a": 4.772, "b": 7.628, "c": 15.781}, "sites": [["Ca", "2a", 0, 0, 0], ["Ca", "4j", 0.5, 0, 0.3727], ["Ag", "8l", 0, 0.3045, 0.3263], ["Bi", "4h", 0, 0.2067, 0.5], ["Bi", "4i", 0, 0, 0.217]], "relaxed_in": "r²SCAN+rVV10", "starting_structure": "a calculated one from the Alexandria database"}, "ground_state": {"method": "r²SCAN+rVV10", "program": "dft", "energy_above_hull_meV_per_atom": 59, "magnetic_order": "none"}, "notes_on_the_results": {"notes": ["The plasma frequency is 3.52 eV along b, 2.92 along a and 1.76 along c, with a root mean square of 2.83. On their own k-mesh, these sums have 0.22 states per eV and atom at the Fermi level.", "The resistivity times λ is 27.1 × 10⁻¹⁶ Ω m² along b, 35.7 along a and 86.2 along c, with a harmonic mean of 39.2."]}, "run_times": {"this_property": ["r²SCAN+rVV10 single point with band energies, 5 runs (11 atoms, 160 k-points): from 11 s (bands at 51 k-points) to 36 s (bands at 320 k-points) on 16 vCPUs, summing to 2.1 min.", "BoltzTraP2, band interpolation and Boltzmann transport, 3 runs (11 atoms, 4 bands): from 3 s (51 irreducible k-points) to 5 s (313 irreducible k-points) on 4 vCPUs (AMD EPYC), summing to 12 s.", "Together these used 35 vCPU-minutes."]}}